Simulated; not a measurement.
{"formula": "C13H18N2O6", "space_group": "P-1", "property": "effective masses", "method": {"name": "r²SCAN+rVV10 without spin–orbit coupling or phonons, as the bare bands' conductivity masses, averaged over each edge's carriers at 300 K", "program": "The DFT code and BoltzTraP2 26.3.1"}, "notes": ["A carrier's mass is the harmonic mean over directions.", "The distance to the next band is the least at one k-point, among the states within 0.1 eV of the edge.", "Values are capped at 50 mₑ. A heavier mass is only rough, and the interpolation's noise can make it far too light.", "Coordinates of k are in the reciprocal axes of the conventional cell.", "The remaining notes are on the crystal's structure and ground state.", "In a crystal of molecules, the gap in r²SCAN+rVV10 was typically 35 to 45% narrower than by G₀W₀ in our tests."], "structure": {"cell": {"a": 6.295, "b": 6.484, "c": 16.368, "alpha": 96.99, "beta": 98.12, "gamma": 91.09}, "sites": [["C", "2i", 0.0275, 0.4955, 0.1614], ["C", "2i", 0.0381, 0.1929, 0.9029], ["C", "2i", 0.135, 0.6521, 0.1185], ["C", "2i", 0.1644, 0.3242, 0.6321], ["C", "2i", 0.197, 0.5032, 0.5969], ["C", "2i", 0.25, 0.3055, 0.8953], ["C", "2i", 0.3413, 0.2203, 0.6678], ["C", "2i", 0.3368, 0.6166, 0.8265], ["C", "2i", 0.4053, 0.5822, 0.596], ["C", "2i", 0.4087, 0.7736, 0.9033], ["C", "2i", 0.4197, 0.5234, 0.369], ["C", "2i", 0.4438, 0.7679, 0.5572], ["C", "2i", 0.4502, 0.702, 0.3335], ["H", "2i", 0.0034, 0.262, 0.632], ["H", "2i", 0.0144, 0.0524, 0.8583], ["H", "2i", 0.0378, 0.1479, 0.9647], ["H", "2i", 0.0611, 0.5841, 0.5695], ["H", "2i", 0.0866, 0.182, 0.2644], ["H", "2i", 0.1646, 0.0023, 0.6978], ["H", "2i", 0.1756, 0.1151, 0.3514], ["H", "2i", 0.1879, 0.5696, 0.0629], ["H", "2i", 0.2781, 0.7228, 0.1582], ["H", "2i", 0.2632, 0.702, 0.7768], ["H", "2i", 0.2584, 0.465, 0.3708], ["H", "2i", 0.3342, 0.3774, 0.9556], ["H", "2i", 0.3168, 0.9702, 0.4925], ["H", "2i", 0.3026, 0.1827, 0.1359], ["H", "2i", 0.3601, 0.2038, 0.8653], ["H", "2i", 0.3159, 0.7865, 0.3069], ["H", "2i", 0.3506, 0.0157, 0.0463], ["H", "2i", 0.4738, 0.5388, 0.8042], ["O", "2i", 0.0765, 0.0725, 0.3003], ["O", "2i", 0.1176, 0.3527, 0.195], ["O", "2i", 0.2724, 0.8479, 0.5196], ["O", "2i", 0.2906, 0.8083, 0.9574], ["O", "2i", 0.3198, 0.0481, 0.7035], ["O", "2i", 0.3725, 0.1556, 0.4417], ["N", "2i", 0.1827, 0.4677, 0.8436], ["N", "2i", 0.4014, 0.1299, 0.0945]], "relaxed_in": "r²SCAN+rVV10", "starting_structure": "a measured one from the Crystallography Open Database"}, "values": {"electron_mass_mₑ": 4.7, "electron_masses_by_direction_mₑ": {"at 2° from b": 1.6, "along a": "over 50", "normal to the ab plane": "over 50"}, "electron_density_of_states_mass_mₑ": 7.3, "effective_density_of_conduction_states_at_300_K_per_cm3": 5e+20, "conduction_bottom_at": "zone-boundary point k = (0.5, 0, −0.5)", "distance_to_the_next_conduction_band_eV": 0.05, "hole_mass_mₑ": 3.5, "hole_masses_by_direction_mₑ": {"along b": 1.2, "along a": "over 50", "normal to the ab plane": "over 50"}, "hole_density_of_states_mass_mₑ": 6.1, "effective_density_of_valence_states_at_300_K_per_cm3": 3.8e+20, "valence_top_at": "Γ", "distance_to_the_next_valence_band_eV": 0.19}, "ground_state": {"method": "r²SCAN+rVV10", "program": "dft", "energy_above_hull_meV_per_atom": 129, "magnetic_order": "none"}, "notes_on_the_results": {"notes": ["The conduction band comes within 0.02 eV of its bottom at a point near k = (0.17, 0.01, −0.51) too.", "Electrons, whose edge lies at the zone-boundary point k = (0.5, 0, −0.5): 1.61 mₑ at 2° from b, 65 along a and 26000 normal to the ab plane, with a harmonic mean of 4.72. Their band comes within 0.02 eV of that edge at a point near k = (0.17, 0.01, −0.51), where the gap counts as direct. Their density-of-states mass, with all bands and valleys, is 7.33 mₑ. At the edge's own wavevector, the next band lies 0.16 eV higher. Among the states within 0.1 eV of the edge, that vertical distance falls to about 0.05 eV.", "The valence band comes within 0.02 eV of its top at a point near k = (0.17, 0.01, −0.51) too.", "Holes, whose edge lies at Γ: 1.17 mₑ along b, 300 along a and 12000 normal to the ab plane, with a harmonic mean of 3.50. Their band comes within 0.02 eV of that edge at a point near k = (0.17, 0.01, −0.51), where the gap counts as direct. Their density-of-states mass, with all bands and valleys, is 6.15 mₑ. At the edge's own wavevector, the next band lies 0.22 eV lower. Among the states within 0.1 eV of the edge, that vertical distance falls to about 0.19 eV.", "The remaining notes are on the crystal's structure and ground state.", "Its volume ends 6% smaller than in the measured structure from which it began. The calculation leaves out thermal and zero-point expansion."], "on_the_method": {"known_error": "We have no test on crystals of molecules or on bands as narrow as its electrons' and holes', whose masses depend strongly on the functional, and whose real carriers often hop as small polarons."}}, "run_times": {"this_property": ["r²SCAN+rVV10 single point with band energies, 6 runs (78 atoms, 18 k-points): from 11 s (bands at 1 k-point) to 81 s (bands at 190 k-points) on 16 vCPUs (AMD EPYC), summing to 4.4 min.", "BoltzTraP2, band interpolation and Boltzmann transport (78 atoms, 4 bands, 484 irreducible k-points): 4 s on 4 vCPUs (AMD EPYC).", "Together these used 70 vCPU-minutes."]}}